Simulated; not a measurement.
{"formula": "Y4Pd3Sn", "space_group": "Pmm2", "property": "relaxed structure and formation energy", "method": {"name": "r²SCAN", "program": "dft", "known_error": "On alloys and other crystals with few anions or none in our tests, it missed measured formation enthalpies by 0.05 eV per atom and volumes by 1.5% on average. Its competing phases and elements may have used any of our builds. Put on one zero, their energies agreed within 0.13 meV per atom in nine of ten, but about one magnetic run in fifty ended in another state."}, "notes": ["A learned potential took the relaxation's first steps, and DFT finished it. No distortion of lower symmetry was looked for, except any that an order of spins or orbitals brings, so the crystal may be unstable against one.", "The values with spin–orbit coupling rest on a further run, with no atom moved. All the others leave it out.", "The hull is built from a list of measured and predicted phases of these elements, in the same method. Most of those were relaxed by a learned potential and then loosely by DFT, which in a few left the potential's cell as it was.", "In our tests the cohesive energies of 22 transition metals missed by 0.4 eV per atom on average, and a compound carries its elements' errors in proportion.", "The states at the Fermi level are averaged over about 0.1 eV.", "A label such as Y1 counts that element's sites, in the structure's order.", "The formation energy is relative to hcp Y (ferromagnetic in r²SCAN, unlike the real metal; the moments lower that metal by about 40 meV per Y atom), fcc Pd (ferromagnetic in r²SCAN, unlike the real metal; the moments lower that metal by about 10 meV per Pd atom) and grey Sn.", "Our list of phases has no other structure of this formula, so none was compared.", "r²SCAN puts grey tin, the reference for Sn, about 0.1 eV per atom too far below white tin, the metal (against the real difference in Mehl et al., arXiv:2010.07168). So a metal's formation energy can be about 0.1 eV too high for each Sn atom, as our fit to measured intermetallics also finds, with a wide scatter. That changes its energy above the hull only where elemental Sn is a competing phase."], "values": {"formation_energy_eV_per_atom": -0.873, "energy_above_hull_meV_per_atom": 47, "cohesive_energy_eV_per_atom": 4.88, "band_gap_eV": 0.0, "states_at_fermi_level_per_eV_per_atom": 0.75, "unenhanced_sommerfeld_coefficient_mJ_per_K2_per_mol_of_atoms": 1.78, "density_g_per_cm3": 6.94, "volume_Å3_per_atom": 23.74, "magnetic_order": "none", "formation_energy_with_spin_orbit_eV_per_atom": -0.872, "band_gap_with_spin_orbit_eV": 0.0, "states_at_fermi_level_with_spin_orbit_per_eV_per_atom": 0.75, "dimensions_of_bonding": 3, "is_polar": true, "nearest_neighbours_Å": {"Y–Pd": 2.85, "Pd–Sn": 2.89}, "neighbours": {"Y1": "3 Pd (1 at 2.94 and 2 at 3.18 Å) and 4 Sn at 3.07 Å", "Y2": "5 Pd (1 at 2.85 and 4 at 3.07 Å) and 2 Sn at 3.17 Å", "Y3": "7 Pd (1 at 2.97 and 6 at 3.04 Å) and 2 Y at 3.61 Å", "Y4": "6 Pd (2 at 2.97 and 4 at 3.03 Å), 1 Sn at 3.16 Å and 2 Y at 3.61 Å", "Pd1 and Pd2": "2 Pd at 2.86 Å and 7 Y at 2.85 to 3.04 Å", "Pd3": "2 Sn at 2.89 Å and 7 Y (1 at 2.97, 4 at 3.07 and 2 at 3.18 Å)", "Sn": "2 Pd at 2.89 Å and 7 Y (4 at 3.07, 1 at 3.16 and 2 at 3.17 Å)"}, "shortest_distances_of_other_pairs_Å": {"Sn–Sn": 3.91}, "lowest_mixture_of_other_formulas": [{"formula": "YPd", "space_group": "Cmcm", "share_of_atoms": 0.55, "formation_energy_eV_per_atom": -0.921, "structure_is_from": "the Materials Project"}, {"formula": "Y2Pd2Sn", "space_group": "P4/mbm", "share_of_atoms": 0.25, "formation_energy_eV_per_atom": -0.963, "structure_is_by_analogy": true}, {"formula": "Y5Sn3", "space_group": "P6_3/mcm", "share_of_atoms": 0.2, "formation_energy_eV_per_atom": -0.866, "structure_is_from": "the Materials Project"}], "energy_above_that_mixture_meV_per_atom": 47}, "structure": {"cell": {"a": 3.907, "b": 4.526, "c": 10.744}, "sites": [["Y", "1a", 0, 0, 0], ["Y", "1b", 0, 0.5, 0.2985], ["Y", "1c", 0.5, 0, 0.51], ["Y", "1d", 0.5, 0.5, 0.7719], ["Pd", "1a", 0, 0, 0.7265], ["Pd", "1b", 0, 0.5, 0.5637], ["Pd", "1c", 0.5, 0, 0.2335], ["Sn", "1d", 0.5, 0.5, 0.0663]], "relaxed_in": "r²SCAN", "before_relaxation": {"source": "a guess, made by putting other elements into a known structure and scaling its cell", "space_group": "Pmm2", "cell": {"a": 3.927, "b": 4.48, "c": 10.928}, "sites": [["Y", "1a", 0, 0, 0], ["Y", "1b", 0, 0.5, 0.2791], ["Y", "1c", 0.5, 0, 0.4996], ["Y", "1d", 0.5, 0.5, 0.7768], ["Pd", "1a", 0, 0, 0.7227], ["Pd", "1b", 0, 0.5, 0.5537], ["Pd", "1c", 0.5, 0, 0.2194], ["Sn", "1d", 0.5, 0.5, 0.0555]]}}, "notes_on_the_results": {"notes": ["No lower state came from starting with parallel or opposed spins."]}, "run_times": {"relaxation_and_ground_state": ["The learned potential PET-MAD, first guess at the structure, which DFT may not use (8 atoms): 15 s on 4 vCPUs (Intel Xeon).", "r²SCAN single point, 10 runs (8 atoms): from 11 s (168 k-points, light settings) to 46 s (168 k-points, spin-polarised, light settings) on 4 vCPUs, summing to 5.5 min.", "r²SCAN single point, 2 runs (16 atoms, spin-polarised, light settings): 27 s (96 k-points) and 27 s (84 k-points) on 16 vCPUs (AMD EPYC).", "r²SCAN relaxation, 2 runs (8 atoms): 13 s (210 k-points, 5 steps) and 28 s (480 k-points, 6 steps) on 16 vCPUs (AMD EPYC).", "r²SCAN single point with band energies (8 atoms, 240 k-points, bands at 225 k-points): 18 s on 16 vCPUs (AMD EPYC).", "r²SCAN single point with density of states (8 atoms, 120 k-points, 960-point k-mesh for the density of states): 15 s on 16 vCPUs (AMD EPYC).", "r²SCAN+SOC single point with density of states (8 atoms, 120 k-points, 960-point k-mesh for the density of states): 37 s on 16 vCPUs (AMD EPYC).", "Together these used 67 vCPU-minutes."]}}